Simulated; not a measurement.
{"formula": "CrSiTe3", "space_group": "R-3", "property": "relaxed structure and formation energy", "method": {"name": "r²SCAN+rVV10", "program": "dft", "known_error": "On layered crystals in our tests, it missed measured formation enthalpies by 0.08 eV per atom and volumes by 1.9% on average. Its competing phases and elements may have used any of our builds. Put on one zero, their energies agreed within 0.13 meV per atom in nine of ten, but about one magnetic run in fifty ended in another state."}, "notes": ["A learned potential took the relaxation's first steps, and DFT finished it. No distortion of lower symmetry was looked for, except any that an order of spins or orbitals brings, so the crystal may be unstable against one.", "The values with spin–orbit coupling rest on a further run, with no atom moved and the spins started along c. All the others leave it out.", "The hull is built from a list of measured and predicted phases of these elements, in the same method. Most of those were relaxed by a learned potential and then loosely by DFT, which in a few left the potential's cell as it was.", "In our tests the cohesive energies of 22 transition metals missed by 0.4 eV per atom on average, and a compound carries its elements' errors in proportion.", "Our list of phases has no other structure of this formula, so none was compared.", "Without a U, the gap in r²SCAN+rVV10 of a compound with moments on an open d shell can be several times too narrow.", "With spin–orbit coupling a gap in r²SCAN+rVV10 is usually too narrow, so it needn't be nearer the real one than the gap without.", "r²SCAN+rVV10 can choose the wrong magnetic order, or give one to a crystal that really has none."], "values": {"formation_energy_eV_per_atom": -0.327, "energy_above_hull_meV_per_atom": 0, "cohesive_energy_eV_per_atom": 3.54, "band_gap_eV": 0.66, "gap_is_direct": false, "least_direct_gap_eV": 0.96, "density_g_per_cm3": 5.51, "volume_Å3_per_atom": 27.9, "magnetic_order": "ferromagnetic", "kind_of_order_is_decided_in_this_method": true, "net_moment_μB_per_formula_unit": 3.0, "formation_energy_with_spin_orbit_eV_per_atom": -0.319, "band_gap_with_spin_orbit_eV": 0.42, "dimensions_of_bonding": 2, "is_polar": false, "nearest_neighbours_Å": {"Si–Si": 2.27, "Si–Te": 2.52, "Cr–Te": 2.78}, "neighbours": {"Cr": "6 Te at 2.78 Å [CrTe₆ octahedron, angles 85 to 99°]", "Si": "1 Si at 2.27 Å and 3 Te at 2.52 Å [SiTe₃, with angles of 115°]", "Te": "1 Si at 2.52 Å and 2 Cr at 2.78 Å"}, "shortest_distances_of_other_pairs_Å": {"Cr–Cr": 3.93}, "lowest_mixture_of_other_formulas": [{"formula": "Cr2Te3", "space_group": "P-31c", "share_of_atoms": 0.5, "formation_energy_eV_per_atom": -0.454, "structure_is_from": "the Materials Project"}, {"formula": "Si2Te3", "space_group": "P1", "share_of_atoms": 0.5, "formation_energy_eV_per_atom": -0.097, "structure_is_from": "our own calculations"}], "energy_above_that_mixture_meV_per_atom": -51}, "measured": ["Measured: band gap 0.4 eV (layered rhombohedral R-3, single crystal, 300 K, UV-visible absorption).", "Measured: density 5.621 g/cm³ (hexagonal, calculated from X-ray cell).", "Measured: saturation moment per atom 0.6 μB (layered van der Waals honeycomb, single crystal, 2 K, isothermal magnetization).", "Measured: smallest direct gap 1.2 eV."], "structure": {"cell": {"a": 6.81, "c": 20.846}, "sites": [["Cr", "6c", 0, 0, 0.166], ["Si", "6c", 0, 0, 0.4455], ["Te", "18f", 0.0023, 0.3612, 0.4174]], "relaxed_in": "r²SCAN+rVV10", "before_relaxation": {"source": "a calculated one from the Materials Project", "space_group": "R-3", "cell": {"a": 6.831, "c": 21.773}, "sites": [["Cr", "6c", 0, 0, 0.1662], ["Si", "6c", 0, 0, 0.4478], ["Te", "18f", 0.0019, 0.3602, 0.4205]]}}, "notes_on_the_results": {"notes": ["Through its 6 Te, Cr shares edges with 3 Cr, and corners with 6 Si. Through its 3 Te, Si shares corners with 6 Cr.", "The strongest bonds, judged by their lengths, form layers, and the shortest contact between those is Te–Te at 4.13 Å.", "The formation energy is relative to antiferromagnetic bcc Cr, diamond Si and trigonal Te.", "The relaxed crystal is itself among the listed phases, one from the Materials Project, and the Materials Project or the COD lists a sample in its space group.", "The band gap is indirect, from Γ to a point near k = (0.17, 0.23, 1.32). Both edges of the gap belong to the majority spin. The least direct gap within one spin lies at the zone-boundary point k = (0, 0, 1.5). Here k is in the reciprocal axes of the conventional cell."]}, "run_times": {"relaxation_and_ground_state": ["r²SCAN+rVV10 single point, 3 runs (10 atoms, spin-polarised): from 12 s (36 k-points) to 15 s (81 k-points, light settings) on 4 vCPUs (AMD EPYC), summing to 42 s.", "r²SCAN+rVV10 single point, 10 runs (spin-polarised): from 5 s (20 atoms, 49 k-points, light settings) to 16 s (20 atoms, 64 k-points, light settings) on 16 vCPUs (AMD EPYC), summing to 92 s.", "r²SCAN+rVV10 relaxation, 4 runs (spin-polarised): from 7 s (10 atoms, 81 k-points, 2 steps) to 21 s (20 atoms, 98 k-points, 3 steps) on 16 vCPUs (AMD EPYC), summing to 54 s.", "r²SCAN+rVV10 single point with band energies, 4 runs (10 atoms, spin-polarised): from 8 s (50 k-points, bands at 17 k-points) to 19 s (196 k-points, bands at 92 k-points) on 16 vCPUs (AMD EPYC), summing to 47 s.", "r²SCAN+rVV10+SOC single point with band energies, 2 runs (10 atoms, 50 k-points): 54 s (bands at 17 k-points) and 4.3 min (with a search for the band edges over many further k-points) on 16 vCPUs (AMD EPYC).", "Together these used 2.3 vCPU-hours."]}}